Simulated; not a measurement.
{"formula": "Sr3SeS2", "space_group": "Immm", "property": "orbital make-up of the electronic states", "method": {"name": "r²SCAN+rVV10, with Löwdin's projections of the states", "program": "our DFT code", "known_error": "In our tests on 61 crystals, our DFT code and VASP agreed within 0.05 eV on a centre and 1 point on a share nine times in ten, but another choice of orbitals often changes a share by 10 to 60% of itself, and typically moves a centre by 0.1 eV, or by 0.3 for an early metal's d and 0.7 for a metal's p."}, "notes": ["Our DFT code projects the states on free atoms' orbitals, made orthogonal by Löwdin's method, and our own script averages over energy, so counts and shares are approximate.", "A shell's centre is the mean energy of the middle 80% of its filled states, over all its element's atoms, and its marks are the means around their 10% and 90% points. Its count includes its share of the bonds, so a formally empty shell has one too.", "Energies are from the valence-band top, and states are counted down to −17 eV. A shell may have gaps between its marks, so its centre is a mean and needn't be a level. Weight in a distant band can pull a mark far out, and the centre too.", "The shares of the highest filled and the lowest empty state are means over any states that are degenerate with them. Those within 0.3 eV can differ, since a flatter band nearby can outweigh that state.", "The rest of the states lies in shells that aren't named, such as most elements' outer s, or in no orbital, as between the atoms. Most metals' empty p shells aren't projected on, so their neighbours' counts and shares take in part of that weight.", "The empty d shell of Sr is projected on for the shares, and not for the counts.", "The d shell of Sr is wide enough to take in part of the neighbours' states, so its weight in the filled states can be too high.", "These states are calculated without spin–orbit coupling, which would split Se 4p.", "The remaining notes are on the crystal's structure and ground state.", "The gap in r²SCAN+rVV10 is typically 20 to 30% too narrow, by our tests."], "structure": {"cell": {"a": 4.304, "b": 6.098, "c": 12.926}, "sites": [["Sr", "2a", 0, 0, 0], ["Sr", "4i", 0, 0, 0.3279], ["Se", "2d", 0.5, 0, 0.5], ["S", "4j", 0.5, 0, 0.166]], "relaxed_in": "r²SCAN+rVV10", "starting_structure": "a calculated one from the Alexandria database"}, "values": {"filled_shells": {"Se 4p": {"electrons_per_atom": 5.5, "centre_eV": -1.06, "lower_mark_eV": -2.0, "upper_mark_eV": -0.5}, "S 3p": {"electrons_per_atom": 5.5, "centre_eV": -1.24, "lower_mark_eV": -2.1, "upper_mark_eV": -0.7}}, "shares_within_0.3_eV_of_the_valence_band_top_percent": {"S 3p": 48, "Se 4p": 45, "Sr 4d": 5, "the rest": 2}, "shares_within_0.3_eV_of_the_conduction_band_bottom_percent": {"Sr 4d": 95, "S 3p": 1, "Se 4p": 1, "the rest": 3}, "shares_of_the_highest_filled_state_percent": {"Se 4p": 53, "S 3p": 45, "Sr 4d": 1, "the rest": 1}, "shares_of_the_lowest_empty_state_percent": {"Sr 4d": 98, "the rest": 2}}, "ground_state": {"method": "r²SCAN+rVV10", "program": "our DFT code", "energy_above_hull_meV_per_atom": 7, "magnetic_order": "none"}, "run_times": {"this_property": ["Our DFT code, r²SCAN+rVV10 single point with density of states, 2 runs (6 atoms, 6×6×6 k-mesh, 14×14×14 k-mesh for the density of states): 18 to 20 s each on 16 vCPUs (AMD EPYC).", "Of these, the runs added for the analysis of the shells (methods run: r²SCAN+rVV10) used 5.3 vCPU-minutes.", "Of these, the runs added for the analysis of the band edges (methods run: r²SCAN+rVV10) used 4.8 vCPU-minutes.", "A calculation may also rest on runs that weren't added for it."]}}